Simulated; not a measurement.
{"material": "amorphous Al₄₅Y₂₄Si₁₉Hf₁₂ oxynitride with 19% N", "nominal_atomic_percent": {"Al": 17.92, "Hf": 4.78, "N": 11.43, "O": 48.75, "Si": 7.57, "Y": 9.56}, "how_its_cells_were_made": "The learned potential PET-MAD-S 1.6 cooled 6 melts of about 100 atoms (starting temperature 3700 to 4200 K) at 81 to 92 K/ps, with its pressure corrected to DFT's, to 45% of their starting temperature, and then to 300 K in a few ps. VASP, in r²SCAN+rVV10 without spin, then relaxed each glass's atoms and volume at 0 K. Springs kept the hot anions from pairing. So fast a quench leaves more disorder than a real glass has, and the composition may really crystallise or unmix.", "cells": 6, "density": {"method": "The volume that VASP's r²SCAN+rVV10 gave after the learned potential's quench.", "known_error": "It was 4% from the measured density (root mean square) in 45 oxide glasses and dense films.", "g_per_cm3": 4.5}, "thermal_conductivity": {"method": "Calculated by the harmonic theory of Allen and Feldman, in r²SCAN+rVV10 without spin, by our plane-wave PAW DFT code. That relaxed each cell's atoms again at its volume, to 0.003 eV/Å, and found its force constants by perturbation theory, at 500 eV and Γ. They were interpolated to 4×4×4 wavevectors, with the long-ranged forces of the Born charges. A mode's diffusivity sums its couplings to the others by the heat flux, and we gave that sum's delta function a Gaussian's standard deviation of 1.3 to 1.4 meV, which is four spacings of the lower half of the modes. The modes have Bose–Einstein statistics, and the structure is frozen at every temperature. Anharmonicity, the long free paths of sound waves, any electrons' heat and a film's interfaces are left out.", "known_error": "It usually reads low, and it failed its check on films. For about 55 bulk oxide glasses at room temperature, it gave a median 0.8 of the measured value, and 0.65 to 1.1 for eight in ten. About a quarter of those were measured as diffusivities, which we multiplied by our own heat capacities. For 19 oxide and nitride films the median was 0.8 too, but that range was 0.5 to 1.6, and it predicted the changes between one laboratory's films no better than assuming none. In–Zn and In–Ga–Zn oxides read 0.45 to 0.75, and no oxide of Hf or Zr could be checked. Other temperatures are nearly unchecked, and the cold values can be much lower still, as Si₃N₄'s was at 100 K.", "numerical_tests": "In tests on three to fourteen oxide cells each, other k-points, a higher cutoff or HSE06 moved the value at 300 K by under 2%. Twice the atoms moved Al₂O₃'s by 2%, and SiO₂'s by −1 ± 8%. VASP's force constants, with our own sum, agreed within 3% in two cells.", "cautions": ["Some of these results are doubtful; see the notes after them."], "at_300_k_w_per_m_k": 0.901, "its_standard_error_over_the_cells": 0.01, "by_cell_at_300_k_w_per_m_k": {"1": 0.893, "2": 0.938, "3": 0.918, "4": 0.918, "5": 0.865, "6": 0.873}, "thermal_diffusivity_at_300_k_mm2_per_s": 0.397, "by_temperature_w_per_m_k": {"100 K": 0.407, "150 K": 0.591, "200 K": 0.727, "250 K": 0.827, "300 K": 0.901, "400 K": 0.996, "500 K": 1.05, "600 K": 1.08}, "notes_on_the_results": {"cautions": ["In cells 1 and 4, some interpolated modes away from Γ are imaginary, and are left out."]}}, "minimum_thermal_conductivity": {"method": "Cahill and Pohl's formula, for comparison, with the speeds of sound from Voigt's averages of VASP's r²SCAN+rVV10 elastic constants. For those a learned potential proposed how the ions follow a strain.", "known_error": "For about 75 oxides and nitrides, the value at 300 K was a median 1.0 times the measured one, and 0.7 to 1.6 for eight in ten. Such cells' Young's moduli average about a fifth under the measured ones, so the speeds are probably a tenth low.", "longitudinal_and_transverse_speeds_km_per_s": [6.39, 3.37], "at_300_k_w_per_m_k": 1.1, "at_high_temperature_w_per_m_k": 1.4}, "thermodynamics": {"method": "Our harmonic sums over the same r²SCAN+rVV10 modes of our DFT code, at constant volume.", "known_error": "They weren't checked against measurements. They leave out anharmonicity, expansion, the glass transition and the configurational entropy.", "heat_capacity_j_per_g_k": {"100 K": 0.18, "150 K": 0.287, "200 K": 0.377, "250 K": 0.449, "300 K": 0.505, "400 K": 0.583, "500 K": 0.63, "600 K": 0.661}, "vibrational_entropy_at_300_k_j_per_k_and_mole_of_atoms": 16.0, "zero_point_energy_mev_per_atom": 84.2}, "vibrations": {"method": "Our sums over the same harmonic r²SCAN+rVV10 modes and Allen–Feldman diffusivities of our DFT code, with the cells pooled. A participation ratio is 1 where all atoms share a mode's energy equally.", "known_error": "They weren't checked against measurements. In four cells of various glasses, VASP's wavenumbers agreed within about 5 cm⁻¹ (root mean square). So small a cell describes the lowest band poorly, and overstates a localised mode's participation ratio.", "columns": ["per cent of the modes", "their mean diffusivity in mm²/s", "per cent of the conductivity at 300 K", "their mean participation ratio at Γ", "per cent of the infrared intensity at Γ, by the Born charges of every cell"], "by_wavenumber_per_cm": {"0 to 100": [5.5, 0.754, 15.2, 0.17, 0.8], "100 to 200": [14.5, 0.472, 24.4, 0.29, 3.7], "200 to 300": [14.8, 0.414, 20.3, 0.43, 7.7], "300 to 400": [13.8, 0.377, 15.4, 0.42, 9.8], "400 to 500": [12.2, 0.338, 10.6, 0.39, 12.6], "500 to 600": [10.5, 0.283, 6.4, 0.33, 13.5], "600 to 700": [8.3, 0.256, 3.8, 0.27, 12.5], "700 to 800": [7.2, 0.197, 2.0, 0.2, 14.8], "800 to 900": [6.1, 0.179, 1.2, 0.13, 10.3], "900 to 1000": [4.5, 0.165, 0.6, 0.1, 9.0], "1000 to 1100": [2.1, 0.131, 0.2, 0.06, 3.9], "1100 to 1200": [0.5, 0.058, 0.0, 0.02, 1.4]}}, "dielectric_response": {"method": "Perturbation theory in r²SCAN+rVV10 by our DFT code, on a shifted 2×2×2 mesh, with the ions' part from the harmonic modes at Γ. One soft mode can dominate that part in a cell, so these are medians over every cell.", "known_error": "These weren't themselves checked against measurements. In 356 oxide cells both constants were a median 2% above those of a method in VASP, whose static constant erred by about 25% against measured oxides. That one was 1.6 to 1.8 times too high for five of nine films with much La or Zr, and only 0.4 to 0.6 of the four highest measured constants, those of Nb₂O₅, SrTa₂O₆, LaLuO₃ and a bismuth borate.", "electronic_dielectric_constant": 3.53, "static_dielectric_constant": 12.5, "mean_born_charges_e": {"Al": 2.76, "Hf": 4.38, "N": -2.41, "O": -2.09, "Si": 3.17, "Y": 3.73}}, "run_times": ["r²SCAN+rVV10 relaxation, perturbation theory with a field and Allen–Feldman sums in our DFT code, 6 runs (98 to 103 atoms): 437 to 767 s each on 16 vCPUs (AMD EPYC, Intel Xeon)."]}